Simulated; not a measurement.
{"material": "Co(0001) on Ga₂O₃(010) (β-gallia structure)", "family": "metal films on oxides and halides", "design": {"metal": "Co(0001)", "substrate": "Ga2O3(010)"}, "interface": "Co(0001) on Ga₂O₃(010) (β-gallia structure)", "metal_structure": "hcp", "model": "A clean film on a clean face, at 0 K. It is strained to a common cell with at least six of its atoms to a layer, and never to a smaller one or a multiple of that, even where the two lattices match, so it usually meets the face at many different sites. The work of adhesion is the work to part them, or twice the metal's surface energy if that is less. The contact angle follows from it by the Young–Dupré equation.", "method": "r²SCAN+rVV10 with PAW at 450 eV, in the DFT code. The learned potential PET-MAD searched for the face's reconstruction and the film's placing, and DFT relaxed the lowest that it found, with the ceramic's lower half held and the film's outer layers rigid. There is no dipole correction. Each material's crystal and surface energy, and an insulator's band edges, were calculated once beforehand, and aren't among this design's timed runs.", "check_against_measurements": {"summary": "The work of adhesion was compared with published wetting, mostly read at second hand (Harding 1970, Ogino 1973, Li 1992, Gladkikh 2015, and others). Nearly all is of liquid drops, whose works were divided by 0.78, the median ratio of the liquids' measured tensions to the calculated surface energies. On 46 pairs, changes were 0.73 J/m² off, against 0.84 for predicting none, but changes of substrate alone were no better than predicting none, and Fe, Co and Ni on silica came out about 1 J/m² too low. So the least change is supported only for a change of metal. A single contact angle, fitted to all pairs, does better, at 0.60. Pairs that reacted in the laboratory were left out, though some are allowed here, such as Ti on MgO. The angle was not scored, and the height and the barrier are unchecked. Three pairs that were found later, on Y₂O₃ and BaTiO₃, were missed by 0.4 to 0.6 J/m², and leave those figures nearly as they are. Only 16 of the listed crystals were compared, so the rest are unchecked, as are films of Sb, Bi and compounds.", "properties": {"work of adhesion": {"bar": "missed, with an error in a change of 0.73 J/m² where at most 0.45 was allowed, and 73% of signs right where 80% were needed", "least_change_taken_as_resolved": "0.8 J/m²"}}, "failed": {"a work of adhesion's change between two substrates": "an error in a change of 0.68 J/m², against a bar of 0.45 and 0.60 for predicting no change"}}, "warnings": ["The pair was screened for reactions by a potential with no spin, which can miss this metal's."], "work_of_adhesion_J_per_m2": 2.16, "work_to_part_J_per_m2": 2.16, "work_to_part_before_sides_relax_J_per_m2": 4.11, "work_to_part_by_PET_MAD_J_per_m2": 2.17, "given_back_as_sides_relax_J_per_m2": {"film": 0.37, "ceramic": 1.58}, "contact_angle_degrees": 99, "metal_surface_energy_J_per_m2": 2.55, "ceramic_surface_energy_mean_of_both_faces_J_per_m2": 2.01, "first_layer_above_highest_ceramic_atom_angstrom": 1.59, "first_layer_to_nearest_ceramic_atom": {"Co–Ga": {"least_angstrom": 2.33, "mean_angstrom": 2.71, "film_atoms": 27, "film_atoms_near_the_least": 15, "near_means_within_angstrom": 0.35}, "Co–O": {"least_angstrom": 1.9, "mean_angstrom": 2.44, "film_atoms": 27, "film_atoms_near_the_least": 15, "near_means_within_angstrom": 0.35}}, "in_the_top_angstrom_of_a_cell_of_the_bare_face": "6 O and 4 Ga", "area_angstrom2": 137.4, "film_principal_strains": [0.0291, -0.0599], "angle_as_laid_between_film_shortest_in_plane_bond_and_face_shortest_repeat_degrees": 10.1, "k_mesh": [2, 2, 1], "electron_barrier_with_HSE06_edges_eV": 1.11, "ceramic_HSE06_gap_on_its_mesh_eV": 4.26, "barrier_range_over_the_middle_atoms_eV": 0.76, "barrier_definition": "The bulk's HSE06 conduction edge, lined up on the electrostatic potential at the slab's middle atoms, less the slab's r²SCAN+rVV10 Fermi level. The range is the span of those atoms' line-ups. That span is between single sites of a thin, relaxed slab, and isn't the mean's error. In 173 test designs the innermost atoms alone moved the mean by at most about 0.25 eV.", "bulk_HSE06_and_r2SCAN_edges_seconds_on_16_CPUs": 66, "crystals": ["Ga₂O₃ is indexed in C2/m, with a = 12.210 Å, b = 3.032 Å, c = 5.794 Å, β = 103.8°, as DFT relaxed it."], "structure_relaxed_by_PET_MAD": {"cell_angstrom": [[-2.736, 11.261, 0.0], [-12.202, 0.0, 0.0], [0.0, 0.0, 26.558]], "elements": ["Ga", "Ga", "Ga", "Ga", "Ga", "Ga", "Ga", "Ga", "O", "O", "O", "O", "O", "O", "O", "O", "O", "O", "O", "O", "Ga", "Ga", "Ga", "Ga", "Ga", "Ga", "Ga", "Ga", "O", "O", "O", "O", "O", "O", "O", "O", "O", "O", "O", "O", "Ga", "Ga", "Ga", "Ga", "Ga", "Ga", "Ga", "Ga", "O", "O", "O", "O", "O", "O", "O", "O", "O", "O", "O", "O", "Ga", "Ga", "Ga", "Ga", "Ga", "Ga", "Ga", "Ga", "O", "O", "O", "O", "O", "O", "O", "O", "O", "O", "O", "O", "Ga", "Ga", "Ga", "Ga", "Ga", "Ga", "Ga", "Ga", "O", "O", "O", "O", "O", "O", "O", "O", "O", "O", "O", "O", "Ga", "Ga", "Ga", "Ga", "Ga", "Ga", "Ga", "Ga", "O", "O", "O", "O", "O", "O", "O", "O", "O", "O", "O", "O", "Co", "Co", "Co", "Co", "Co", "Co", "Co", "Co", "Co", "Co", "Co", "Co", "Co", "Co", "Co", "Co", "Co", "Co", "Co", "Co", "Co", "Co", "Co", "Co", "Co", "Co", "Co", "Co", "Co", "Co", "Co", "Co", "Co", "Co", "Co", "Co", "Co", "Co", "Co", "Co", "Co", "Co", "Co", "Co", "Co", "Co", "Co", "Co", "Co", "Co", "Co", "Co", "Co", "Co", "Co", "Co", "Co", "Co", "Co", "Co", "Co", "Co", "Co", "Co", "Co", "Co", "Co", "Co", "Co", "Co", "Co", "Co", "Co", "Co", "Co", "Co", "Co", "Co", "Co", "Co", "Co", "Co", "Co", "Co", "Co", "Co", "Co", "Co", "Co", "Co", "Co", "Co", "Co", "Co", "Co", "Co", "Co", "Co", "Co", "Co", "Co", "Co", "Co", "Co", "Co", "Co", "Co", "Co"], "positions_angstrom": [[-5.7, 4.509, 5.843], [-7.068, 10.14, 5.843], [-7.867, 1.117, 5.842], [-9.235, 6.748, 5.842], [-2.08, 0.945, 5.85], [-3.448, 6.575, 5.85], [-11.49, 4.684, 5.85], [-12.858, 10.314, 5.85], [-4.823, 3.044, 5.566], [-6.191, 8.674, 5.566], [-8.747, 2.581, 5.566], [-10.115, 8.211, 5.566], [-13.172, 4.216, 5.524], [-14.54, 9.847, 5.524], [-0.398, 1.412, 5.524], [-1.765, 7.042, 5.524], [-9.691, 5.052, 5.501], [-11.059, 10.683, 5.501], [-3.879, 0.574, 5.5], [-5.247, 6.205, 5.5], [-11.604, 1.645, 7.02], [-12.972, 7.275, 7.02], [-1.965, 3.984, 7.02], [-3.333, 9.615, 7.02], [-8.916, 3.665, 7.067], [-10.284, 9.295, 7.067], [-4.653, 1.963, 7.068], [-6.021, 7.594, 7.068], [-10.246, 0.399, 7.186], [-11.614, 6.03, 7.186], [-3.324, 5.229, 7.186], [-4.692, 10.86, 7.186], [-6.508, 1.296, 7.074], [-7.876, 6.926, 7.074], [-7.061, 4.332, 7.073], [-8.429, 9.963, 7.073], [-2.647, 2.23, 7.177], [-4.015, 7.861, 7.177], [-10.922, 3.399, 7.177], [-12.29, 9.029, 7.177], [-6.082, 4.481, 8.649], [-7.45, 10.111, 8.649], [-7.489, 1.15, 8.649], [-8.857, 6.78, 8.649], [-2.152, 0.874, 8.649], [-3.52, 6.505, 8.649], [-11.418, 4.756, 8.649], [-12.786, 10.386, 8.649], [-4.843, 3.133, 8.649], [-6.211, 8.763, 8.649], [-8.727, 2.498, 8.649], [-10.095, 8.128, 8.649], [-1.057, 4.171, 8.649], [-2.425, 9.801, 8.649], [-12.513, 1.46, 8.649], [-13.881, 7.09, 8.649], [-9.429, 5.008, 8.649], [-10.797, 10.639, 8.649], [-4.141, 0.622, 8.649], [-5.509, 6.252, 8.649], [-11.468, 1.683, 10.132], [-12.793, 7.302, 10.103], [-2.115, 3.96, 10.124], [-3.508, 9.604, 10.105], [-8.879, 3.721, 10.124], [-10.268, 9.327, 10.139], [-4.681, 1.909, 10.106], [-6.044, 7.555, 10.142], [-10.206, 0.35, 10.163], [-11.527, 5.977, 10.158], [-3.376, 5.294, 10.169], [-4.781, 10.919, 10.15], [-6.508, 1.302, 10.197], [-7.887, 6.962, 10.239], [-7.029, 4.317, 10.239], [-8.434, 9.911, 10.223], [-2.7, 2.191, 10.168], [-4.05, 7.824, 10.177], [-10.876, 3.446, 10.177], [-12.244, 9.078, 10.183], [-5.957, 4.526, 11.759], [-7.492, 10.088, 11.828], [-7.49, 1.111, 11.754], [-8.84, 6.744, 11.84], [-2.207, 0.897, 11.638], [-3.447, 6.533, 11.652], [-11.392, 4.749, 11.653], [-12.856, 10.43, 11.669], [-4.93, 3.056, 11.641], [-6.31, 8.703, 11.714], [-8.633, 2.512, 11.632], [-9.964, 8.184, 11.741], [-1.02, 4.214, 11.59], [-2.478, 9.906, 11.599], [-12.588, 1.438, 11.585], [-13.821, 7.026, 11.602], [-9.335, 4.961, 11.73], [-10.799, 10.618, 11.756], [-4.229, 0.608, 11.702], [-5.513, 6.306, 11.747], [-11.778, 1.581, 13.208], [-12.935, 7.155, 13.192], [-1.901, 4.087, 13.175], [-3.348, 9.789, 13.193], [-9.109, 3.519, 13.113], [-10.595, 9.254, 13.148], [-4.585, 1.918, 13.092], [-5.702, 7.69, 13.166], [-10.298, 0.441, 13.122], [-11.448, 6.006, 13.102], [-3.326, 5.279, 13.096], [-4.863, 10.928, 13.104], [-6.611, 1.416, 13.373], [-8.052, 6.779, 13.601], [-6.306, 4.307, 13.639], [-8.216, 9.976, 13.543], [-2.68, 2.363, 13.048], [-3.804, 7.949, 13.052], [-10.994, 3.293, 13.04], [-12.513, 9.019, 13.05], [-8.913, 1.794, 15.262], [-11.018, 3.126, 15.041], [-0.935, 4.212, 15.286], [-4.782, 1.752, 15.366], [-7.003, 2.854, 14.619], [-9.027, 4.246, 15.287], [-11.212, 5.543, 14.972], [-13.303, 6.677, 15.358], [-0.666, 1.644, 15.265], [-2.71, 2.662, 15.025], [-5.075, 4.176, 15.153], [-7.125, 5.515, 14.784], [-9.181, 6.736, 15.143], [-11.251, 7.948, 15.302], [-13.282, 9.162, 14.938], [-3.081, 5.467, 14.992], [-5.14, 6.689, 15.321], [-7.193, 7.913, 15.069], [-9.249, 9.267, 15.026], [-11.368, 10.432, 15.292], [-10.642, 0.303, 15.017], [-3.174, 7.878, 14.984], [-5.231, 9.169, 15.293], [-7.315, 10.505, 15.131], [-6.739, 0.495, 15.085], [-3.187, 10.426, 15.354], [-2.469, 0.226, 14.915], [-7.385, 1.676, 17.046], [-9.536, 2.947, 17.137], [-11.625, 4.177, 17.088], [-3.31, 1.618, 17.092], [-5.476, 2.959, 17.156], [-7.519, 4.145, 17.016], [-9.728, 5.484, 17.079], [-11.806, 6.639, 17.136], [-11.433, 1.643, 17.053], [-1.392, 2.898, 17.129], [-3.5, 4.11, 16.947], [-5.598, 5.384, 17.15], [-7.704, 6.602, 17.068], [-9.808, 7.928, 17.08], [-11.948, 9.153, 17.146], [-1.586, 5.362, 17.177], [-3.606, 6.64, 17.07], [-5.798, 7.919, 17.134], [-7.846, 9.156, 17.084], [-9.963, 10.406, 17.074], [-9.361, 0.443, 17.116], [-1.746, 8.008, 17.06], [-3.808, 9.14, 17.142], [-5.931, 10.466, 17.069], [-5.308, 0.38, 17.123], [-13.987, 10.405, 17.103], [-1.234, 0.42, 17.152], [-8.792, 1.679, 19.054], [-10.903, 2.931, 19.054], [-0.813, 4.182, 19.054], [-4.724, 1.679, 19.054], [-6.836, 2.931, 19.054], [-8.948, 4.182, 19.054], [-11.06, 5.433, 19.054], [-13.171, 6.684, 19.054], [-0.657, 1.679, 19.054], [-2.769, 2.931, 19.054], [-4.88, 4.182, 19.054], [-6.992, 5.433, 19.054], [-9.104, 6.684, 19.054], [-11.216, 7.935, 19.054], [-13.327, 9.187, 19.054], [-2.925, 5.433, 19.054], [-5.036, 6.684, 19.054], [-7.148, 7.935, 19.054], [-9.26, 9.187, 19.054], [-11.372, 10.438, 19.054], [-10.747, 0.428, 19.054], [-3.081, 7.935, 19.054], [-5.192, 9.187, 19.054], [-7.304, 10.438, 19.054], [-6.68, 0.428, 19.054], [-3.237, 10.438, 19.054], [-2.613, 0.428, 19.054], [-7.436, 1.679, 21.058], [-9.548, 2.931, 21.058], [-11.659, 4.182, 21.058], [-3.368, 1.679, 21.058], [-5.48, 2.931, 21.058], [-7.592, 4.182, 21.058], [-9.704, 5.433, 21.058], [-11.815, 6.684, 21.058], [-11.503, 1.679, 21.058], [-1.413, 2.931, 21.058], [-3.524, 4.182, 21.058], [-5.636, 5.433, 21.058], [-7.748, 6.684, 21.058], [-9.86, 7.935, 21.058], [-11.971, 9.187, 21.058], [-1.569, 5.433, 21.058], [-3.68, 6.684, 21.058], [-5.792, 7.935, 21.058], [-7.904, 9.187, 21.058], [-10.016, 10.438, 21.058], [-9.392, 0.428, 21.058], [-1.725, 7.935, 21.058], [-3.837, 9.187, 21.058], [-5.948, 10.438, 21.058], [-5.324, 0.428, 21.058], [-14.083, 10.438, 21.058], [-1.257, 0.428, 21.058]]}, "structure_relaxed_by_DFT": {"cell_angstrom": [[-2.736, 11.261, 0.0], [-12.202, 0.0, 0.0], [0.0, 0.0, 26.558]], "elements": ["Ga", "Ga", "Ga", "Ga", "Ga", "Ga", "Ga", "Ga", "O", "O", "O", "O", "O", "O", "O", "O", "O", "O", "O", "O", "Ga", "Ga", "Ga", "Ga", "Ga", "Ga", "Ga", "Ga", "O", "O", "O", "O", "O", "O", "O", "O", "O", "O", "O", "O", "Ga", "Ga", "Ga", "Ga", "Ga", "Ga", "Ga", "Ga", "O", "O", "O", "O", "O", "O", "O", "O", "O", "O", "O", "O", "Ga", "Ga", "Ga", "Ga", "Ga", "Ga", "Ga", "Ga", "O", "O", "O", "O", "O", "O", "O", "O", "O", "O", "O", "O", "Ga", "Ga", "Ga", "Ga", "Ga", "Ga", "Ga", "Ga", "O", "O", "O", "O", "O", "O", "O", "O", "O", "O", "O", "O", "Ga", "Ga", "Ga", "Ga", "Ga", "Ga", "Ga", "Ga", "O", "O", "O", "O", "O", "O", "O", "O", "O", "O", "O", "O", "Co", "Co", "Co", "Co", "Co", "Co", "Co", "Co", "Co", "Co", "Co", "Co", "Co", "Co", "Co", "Co", "Co", "Co", "Co", "Co", "Co", "Co", "Co", "Co", "Co", "Co", "Co", "Co", "Co", "Co", "Co", "Co", "Co", "Co", "Co", "Co", "Co", "Co", "Co", "Co", "Co", "Co", "Co", "Co", "Co", "Co", "Co", "Co", "Co", "Co", "Co", "Co", "Co", "Co", "Co", "Co", "Co", "Co", "Co", "Co", "Co", "Co", "Co", "Co", "Co", "Co", "Co", "Co", "Co", "Co", "Co", "Co", "Co", "Co", "Co", "Co", "Co", "Co", "Co", "Co", "Co", "Co", "Co", "Co", "Co", "Co", "Co", "Co", "Co", "Co", "Co", "Co", "Co", "Co", "Co", "Co", "Co", "Co", "Co", "Co", "Co", "Co", "Co", "Co", "Co", "Co", "Co", "Co"], "positions_angstrom": [[-5.7, 4.509, 5.843], [-7.068, 10.14, 5.843], [-7.867, 1.117, 5.842], [-9.235, 6.748, 5.842], [-2.08, 0.945, 5.85], [-3.448, 6.575, 5.85], [-11.49, 4.684, 5.85], [-12.858, 10.314, 5.85], [-4.823, 3.044, 5.566], [-6.191, 8.674, 5.566], [-8.747, 2.581, 5.566], [-10.115, 8.211, 5.566], [-13.172, 4.216, 5.524], [-14.54, 9.847, 5.524], [-0.398, 1.412, 5.524], [-1.765, 7.042, 5.524], [-9.691, 5.052, 5.501], [-11.059, 10.683, 5.501], [-3.879, 0.574, 5.5], [-5.247, 6.205, 5.5], [-11.604, 1.645, 7.02], [-12.972, 7.275, 7.02], [-1.965, 3.984, 7.02], [-3.333, 9.615, 7.02], [-8.916, 3.665, 7.067], [-10.284, 9.295, 7.067], [-4.653, 1.963, 7.068], [-6.021, 7.594, 7.068], [-10.246, 0.399, 7.186], [-11.614, 6.03, 7.186], [-3.324, 5.229, 7.186], [-4.692, 10.86, 7.186], [-6.508, 1.296, 7.074], [-7.876, 6.926, 7.074], [-7.061, 4.332, 7.073], [-8.429, 9.963, 7.073], [-2.647, 2.23, 7.177], [-4.015, 7.861, 7.177], [-10.922, 3.399, 7.177], [-12.29, 9.029, 7.177], [-6.082, 4.481, 8.649], [-7.45, 10.111, 8.649], [-7.489, 1.15, 8.649], [-8.857, 6.78, 8.649], [-2.152, 0.874, 8.649], [-3.52, 6.505, 8.649], [-11.418, 4.756, 8.649], [-12.786, 10.386, 8.649], [-4.843, 3.133, 8.649], [-6.211, 8.763, 8.649], [-8.727, 2.498, 8.649], [-10.095, 8.128, 8.649], [-1.057, 4.171, 8.649], [-2.425, 9.801, 8.649], [-12.513, 1.46, 8.649], [-13.881, 7.09, 8.649], [-9.429, 5.008, 8.649], [-10.797, 10.639, 8.649], [-4.141, 0.622, 8.649], [-5.509, 6.252, 8.649], [-11.468, 1.679, 10.134], [-12.815, 7.315, 10.126], [-2.114, 3.944, 10.133], [-3.483, 9.582, 10.128], [-8.892, 3.724, 10.134], [-10.277, 9.33, 10.144], [-4.669, 1.904, 10.116], [-6.034, 7.542, 10.122], [-10.207, 0.35, 10.148], [-11.567, 5.971, 10.138], [-3.363, 5.283, 10.138], [-4.751, 10.902, 10.117], [-6.5, 1.325, 10.173], [-7.888, 6.96, 10.216], [-7.031, 4.296, 10.226], [-8.441, 9.91, 10.209], [-2.685, 2.169, 10.142], [-4.025, 7.809, 10.131], [-10.9, 3.447, 10.139], [-12.253, 9.085, 10.16], [-5.955, 4.506, 11.756], [-7.483, 10.055, 11.821], [-7.487, 1.135, 11.729], [-8.866, 6.746, 11.812], [-2.205, 0.837, 11.61], [-3.455, 6.495, 11.643], [-11.439, 4.759, 11.635], [-12.823, 10.453, 11.687], [-4.863, 3.069, 11.62], [-6.254, 8.732, 11.611], [-8.659, 2.514, 11.622], [-9.985, 8.19, 11.703], [-1.062, 4.186, 11.624], [-2.434, 9.893, 11.605], [-12.589, 1.416, 11.578], [-13.848, 7.043, 11.614], [-9.374, 4.962, 11.69], [-10.776, 10.63, 11.725], [-4.234, 0.574, 11.679], [-5.516, 6.297, 11.676], [-11.743, 1.644, 13.168], [-13.003, 7.228, 13.231], [-1.961, 3.958, 13.207], [-3.299, 9.715, 13.204], [-9.144, 3.554, 13.099], [-10.548, 9.272, 13.136], [-4.617, 1.907, 13.085], [-5.717, 7.674, 13.06], [-10.252, 0.506, 13.093], [-11.516, 6.079, 13.029], [-3.358, 5.198, 13.041], [-4.819, 10.818, 13.043], [-6.554, 1.416, 13.288], [-8.154, 6.768, 13.53], [-6.328, 4.356, 13.568], [-8.017, 9.694, 13.594], [-2.653, 2.165, 13.071], [-3.847, 7.907, 12.985], [-11.029, 3.369, 12.976], [-12.453, 9.057, 13.064], [-9.008, 1.811, 15.386], [-11.1, 3.13, 15.174], [-1.005, 4.311, 15.42], [-4.842, 1.73, 15.457], [-7.106, 2.918, 14.678], [-9.081, 4.269, 15.401], [-11.204, 5.571, 14.832], [-13.427, 6.687, 15.459], [-0.756, 1.726, 15.364], [-2.856, 2.863, 15.285], [-5.167, 4.18, 15.273], [-7.169, 5.542, 14.848], [-9.209, 6.784, 15.239], [-11.334, 7.975, 15.417], [-13.454, 9.187, 15.058], [-3.199, 5.448, 14.972], [-5.271, 6.783, 15.42], [-7.27, 8.12, 14.792], [-9.392, 9.33, 15.167], [-11.484, 10.524, 15.398], [-10.815, 0.41, 15.026], [-3.234, 7.965, 15.065], [-5.292, 9.269, 15.383], [-7.358, 10.602, 15.24], [-6.843, 0.539, 15.067], [-3.296, 10.538, 15.43], [-2.639, 0.471, 14.657], [-7.361, 1.738, 17.098], [-9.498, 2.992, 17.336], [-11.6, 4.221, 17.218], [-3.318, 1.664, 17.244], [-5.436, 2.967, 17.326], [-7.492, 4.21, 17.142], [-9.67, 5.508, 17.262], [-11.773, 6.644, 17.236], [-11.408, 1.694, 17.169], [-1.353, 2.938, 17.341], [-3.473, 4.208, 17.122], [-5.585, 5.454, 17.269], [-7.671, 6.696, 17.11], [-9.791, 7.976, 17.256], [-11.935, 9.194, 17.297], [-1.552, 5.444, 17.395], [-3.597, 6.693, 17.136], [-5.778, 7.999, 17.312], [-7.834, 9.174, 17.131], [-9.964, 10.461, 17.241], [-9.336, 0.473, 17.293], [-1.693, 8.02, 17.275], [-3.776, 9.175, 17.278], [-5.91, 10.528, 17.21], [-5.318, 0.401, 17.297], [-13.992, 10.472, 17.205], [-1.219, 0.461, 17.315], [-8.882, 1.767, 19.311], [-10.993, 3.018, 19.311], [-0.903, 4.269, 19.311], [-4.814, 1.767, 19.311], [-6.926, 3.018, 19.311], [-9.038, 4.269, 19.311], [-11.149, 5.521, 19.311], [-13.261, 6.772, 19.311], [-0.747, 1.767, 19.311], [-2.858, 3.018, 19.311], [-4.97, 4.269, 19.311], [-7.082, 5.521, 19.311], [-9.194, 6.772, 19.311], [-11.305, 8.023, 19.311], [-13.417, 9.274, 19.311], [-3.014, 5.521, 19.311], [-5.126, 6.772, 19.311], [-7.238, 8.023, 19.311], [-9.35, 9.274, 19.311], [-11.461, 10.525, 19.311], [-10.837, 0.516, 19.311], [-3.17, 8.023, 19.311], [-5.282, 9.274, 19.311], [-7.394, 10.525, 19.311], [-6.77, 0.516, 19.311], [-3.326, 10.525, 19.311], [-2.702, 0.516, 19.311], [-7.526, 1.767, 21.314], [-9.637, 3.018, 21.314], [-11.749, 4.269, 21.314], [-3.458, 1.767, 21.314], [-5.57, 3.018, 21.314], [-7.682, 4.269, 21.314], [-9.793, 5.521, 21.314], [-11.905, 6.772, 21.314], [-11.593, 1.767, 21.314], [-1.503, 3.018, 21.314], [-3.614, 4.269, 21.314], [-5.726, 5.521, 21.314], [-7.838, 6.772, 21.314], [-9.95, 8.023, 21.314], [-12.061, 9.274, 21.314], [-1.659, 5.521, 21.314], [-3.77, 6.772, 21.314], [-5.882, 8.023, 21.314], [-7.994, 9.274, 21.314], [-10.106, 10.525, 21.314], [-9.481, 0.516, 21.314], [-1.815, 8.023, 21.314], [-3.926, 9.274, 21.314], [-6.038, 10.525, 21.314], [-5.414, 0.516, 21.314], [-14.173, 10.525, 21.314], [-1.346, 0.516, 21.314]]}, "notes_on_the_results": {"warnings": ["The ceramic's top, from which the height is taken, is at its highest O, and 0.31 Å above the bare face's. Of the atoms in its outer 1 Å, 3 of 12 O have risen by 0.25 to 0.32 Å, 8 of 8 Ga have risen by 0.13 to 0.28 Å and 8 of 12 O have sunk by 0.16 to 0.31 Å. The rest have kept their heights within 0.1 Å."]}, "run_times": ["search of a film's placings with PET-MAD (228 atoms): 414 s on 16 vCPUs (AMD EPYC).", "r²SCAN+rVV10 relaxation of a slab, 3 runs (108 to 228 atoms): 174 to 2,207 s each on 60 vCPUs (AMD EPYC, Intel Xeon).", "r²SCAN+rVV10 relaxation of a slab, 2 runs (120 atoms): 82 to 868 s each on 16 vCPUs (AMD EPYC).", "r²SCAN+rVV10 levels of a slab (228 atoms): 212 s on 60 vCPUs (Intel Xeon)."]}